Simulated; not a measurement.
{"formula": "CsRb3Cl4", "space_group": "Pm-3m", "property": "effective masses", "method": {"name": "r²SCAN+rVV10 without spin–orbit coupling or phonons, as the bare bands' conductivity masses, averaged over each edge's carriers at 300 K", "program": "The DFT code and BoltzTraP2 26.3.1", "known_error": "In our tests against HSE06 with spin–orbit coupling, r²SCAN's mean masses were 8% off for the electrons of 12 semiconductors and 13% off for the holes of nine, which were mostly too light."}, "notes": ["The distance to the next band is the least at one k-point, among the states within 0.1 eV of the edge.", "Spin–orbit coupling splits a degenerate valence top, and in our tests on nine cubic crystals made the holes' density-of-states mass 1.8 times lighter.", "The remaining notes are on the crystal's structure and ground state.", "The gap of a halide in r²SCAN+rVV10 is typically 25 to 35% too narrow, by our tests."], "caution": "The crystal's structure or ground state is in some doubt; see the notes after the results.", "values": {"electron_mass_mₑ": 0.44, "electron_density_of_states_mass_mₑ": 0.43, "effective_density_of_conduction_states_at_300_K_per_cm3": 7.1e+18, "conduction_bottom_at": "Γ", "distance_to_the_next_conduction_band_eV": 0.81, "hole_mass_mₑ": 1.8, "hole_density_of_states_mass_mₑ": 14, "effective_density_of_valence_states_at_300_K_per_cm3": 1.3e+21, "valence_top_at": "Γ", "distance_to_the_next_valence_band_eV": 0.0}, "structure": {"cell": {"a": 6.662}, "sites": [["Cs", "1a", 0, 0, 0], ["Rb", "3c", 0, 0.5, 0.5], ["Cl", "1b", 0.5, 0.5, 0.5], ["Cl", "3d", 0.5, 0, 0]], "relaxed_in": "r²SCAN+rVV10", "starting_structure": "a calculated one from the Open Quantum Materials Database"}, "ground_state": {"method": "r²SCAN+rVV10", "program": "dft", "energy_above_hull_meV_per_atom": 26, "magnetic_order": "none"}, "notes_on_the_results": {"notes": ["Three bands meet at the valence top, to within 5 meV.", "The remaining notes are on the crystal's structure and ground state.", "The crystal's relaxation began in space group Pm with 8 atoms in the primitive cell, and ended within 0.03 Å of the higher symmetry of space group Pm-3m.", "Another structure of this formula, one from Alexandria in space group Cmmm, lies 6 meV per atom below the crystal."]}, "run_times": {"this_property": ["r²SCAN+rVV10 single point with band energies, 6 runs (8 atoms, 36 k-points): from 9 s (bands at 63 k-points) to 23 s (bands at 279 k-points) on 16 vCPUs (Intel Xeon), summing to 99 s.", "r²SCAN+rVV10 single point with band energies (8 atoms, 36 k-points, bands at 1 k-point): 14 s on 4 vCPUs (Intel Xeon).", "BoltzTraP2, band interpolation and Boltzmann transport (8 atoms, 13 bands, 737 irreducible k-points): 32 s on 4 vCPUs (AMD EPYC).", "Together these used 29 vCPU-minutes."]}}